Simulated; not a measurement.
{"formula": "InSe", "space_group": "P6_3/mmc", "property": "phonon-limited carrier mobility", "of": {"carriers": "electrons"}, "method": {"name": "Iterated Boltzmann equation with all phonons and electron–phonon matrix elements in PBEsol at the structure given, dipoles and quadrupoles included, on bands that our own script fitted to HSE06's, without spin–orbit coupling", "program": "ABINIT 10.8.3, and our DFT code for HSE06's bands", "known_error": "It leaves out defects, dopants and two-phonon scattering, and in our tests on ten mobilities it gave 0.7 to 3.2 times the measured value, and typically 1.7 times. None of those ten was across layers, where GaSe's electrons got 5 to 6.5 times their measured mobility."}, "notes": ["The conductivity mass is the harmonic mean over three axes.", "Values without an axis are means over directions.", "The phonon that bends the layers is hard to interpolate, and our own script may have corrected it, which moved that phonon by 15 to 27% in two tests.", "The acoustic phonons' share is that of the resistivity's mean over directions, on the coarser mesh of wavevectors."], "caution": "Some of these results are doubtful; see the notes after them.", "values": {"drift_mobility_300K_cm2_per_V_s": 1100, "drift_mobility_by_axis_300K_cm2_per_V_s": {"a": 880, "c": 1400}, "weighted_mobility_300K_cm2_per_V_s": 49, "diffusion_coefficient_300K_cm2_per_s": 28, "momentum_relaxation_time_300K_fs": 83, "acoustic_branches_share_of_resistance_to_nearest_5_percent": 5, "conductivity_mass_300K_in_electron_masses": 0.14, "conductivity_mass_by_axis_300K_in_electron_masses": {"a": 0.15, "c": 0.11}, "density_of_states_mass_of_all_valleys_300K_in_electron_masses": 0.13, "effective_density_of_states_300K_1e19_per_cm3": 0.12, "modelled_seebeck_coefficient_at_1e18_per_cm3_300K_microvolt_per_K": -220, "modelled_highest_power_factor_300K_microwatt_per_cm_K2": 8.5, "electronic_permittivity": 6.8, "static_permittivity": 9.3, "highest_phonon_energy_meV": 28}, "structure": {"cell": {"a": 4.017, "c": 16.929}, "sites": [["In", "4f", "1/3", "2/3", 0.1677], ["Se", "4f", "1/3", "2/3", 0.5928]], "relaxed_in": "r²SCAN+rVV10", "starting_structure": "a calculated one from the Materials Project"}, "ground_state": {"method": "r²SCAN+rVV10", "program": "our DFT code", "energy_above_hull_meV_per_atom": 0, "magnetic_order": "none"}, "notes_on_the_results": {"notes": ["The electrons lie in one valley at Γ.", "The permittivities are PBEsol's, with its gap widened by 0.85 eV, as much as HSE06 widens it between PBEsol's edges. 1/ε∞ − 1/ε₀, together with the polar phonons' energy, sets how strongly those of long wavelength scatter. At shorter wavelengths the scattering keeps more of PBEsol's own screening.", "The Seebeck coefficient and the power factor are from a model with these carriers alone, in which the conductivity is a power of the energy, fitted to the Boltzmann equation's solution. The power factor is the highest within the doping that the model covers, at about 2 × 10¹⁸ per cm³. The model leaves out scattering by dopants, screening by their carriers, and phonon drag. In our tests on 19 samples of seven crystals, within the doping that it covers, it gave 0.3 to 1.4 times the measured Seebeck coefficients, and typically 0.8 times. It gave 1.2 to 6 times four measured power factors.", "With PBEsol's own bands (conductivity mass 0.087 mₑ) and electronic permittivity (8.0), the mobility would be about 2.4 times as high. With a third as many wavevectors for the carriers, the mobility is 10% higher, so a finer mesh would probably lower it further. That is for the mean. The coarser mesh gives 900 in the basal plane and 1,700 along c.", "PBEsol's direct gap at the edge is only 0.35 eV, so it mixes the valence and conduction states too much, which tends to make the mobility too high.", "The remaining notes are on the crystal's structure and ground state.", "At its size, the gap in r²SCAN+rVV10 is typically 20 to 40% too narrow, by our tests, and can be under half the real one."]}, "run_times": {"this_property": ["ABINIT, PBEsol search for band valleys with its ground state (8 atoms): 3.1 min on 32 vCPUs (AMD EPYC).", "ABINIT, PBEsol DFPT electron–phonon coupling with its ground state and iterative Boltzmann mobilities (8 atoms, 32-point q-mesh, k-meshes up to 128×128×28 near the band edge): 48 min on 60 vCPUs (Intel Xeon)."]}}